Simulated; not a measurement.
{"formula": "La2YSnC", "space_group": "P4/mmm", "property": "electric field gradients and quadrupole couplings", "method": {"name": "r²SCAN", "program": "dft", "known_error": "In our tests on 74 crystals, 83 quadrupole couplings of various elements lay typically 10% from the measured ones, and within 25% four times in five, though small ones can be far off."}, "notes": ["The gradients are for atoms at rest. Vzz is the tensor's principal value of largest size. A coupling is the size of eQVzz/h, for the isotope's tabulated quadrupole moment Q (Stone, IAEA, INDC(NDS)-0833, 2021).", "Spin–orbit coupling is left out, which can move the gradients at and beside Sn. In our tests it moved some heavy elements' by next to nothing, and Bi's in Bi₂Se₃ by over half."], "caution": "Some of these results are doubtful; see the notes after them.", "values": {"sites": {"La": {"Vzz_1e21_V_per_m2": -33.9, "asymmetry": 0.02, "Vzz_axis": "at right angles to c (towards a neighbouring C)", "isotope": "139La", "quadrupole_coupling_size_MHz": 169, "highest_NQR_line_MHz": 36.2}, "Y": {"Vzz_1e21_V_per_m2": -26.0, "asymmetry": 0.0}, "Sn": {"Vzz_1e21_V_per_m2": -6.93, "asymmetry": 0.0}, "C": {"Vzz_1e21_V_per_m2": 0.35, "asymmetry": 0.0}}}, "structure": {"cell": {"a": 5.217, "c": 4.943}, "sites": [["La", "2e", 0, 0.5, 0.5], ["Y", "1a", 0, 0, 0], ["Sn", "1c", 0.5, 0.5, 0], ["C", "1b", 0, 0, 0.5]], "relaxed_in": "r²SCAN", "starting_structure": "a calculated one from the Alexandria database"}, "ground_state": {"method": "r²SCAN", "program": "dft", "energy_above_hull_meV_per_atom": 37, "magnetic_order": "none"}, "notes_on_the_results": {"notes": ["Among the atoms of La, Vzz lies along 2 different directions.", "At Y, Sn and C, a coarser mesh of k-points may change the gradient by up to a quarter, or by 0.04 × 10²¹ V/m² where it is small."]}, "run_times": {"this_property": ["r²SCAN single point with electric field gradients, 2 runs (5 atoms): 19 s (1,296 k-points) and 21 s (2,816 k-points) on 4 vCPUs (AMD EPYC)."]}}